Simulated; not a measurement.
{"formula": "Al2TeSe2", "space_group": "I4_1md", "property": "lattice thermal conductivity", "of": {"temperature_K": 600}, "method": {"name": "the phonons' Boltzmann equation with three-phonon, four-phonon and isotope scattering, and wave-like tunnelling between branches, on forces from r²SCAN+rVV10", "program": "The DFT code, phono3py 4.13 and FourPhonon 1.3, with our own scripts for the force constants", "known_error": "In our test of r²SCAN near 300 K on 44 crystals that are bonded in three dimensions, it lay typically 13% above single crystals' measured values and 50% above polycrystals', and one in ten was off by a factor of 2."}, "notes": ["The crystal is taken as perfectly ordered, and any mixing of its elements on one kind of site, as in a solid solution, would usually lower the conductivity, and greatly if their masses differ widely.", "The conductivity is a mean over directions, for the perfect lattice as it is at 0 K, whether or not that survives to this temperature.", "The force constants were fitted to the forces in 128 randomly displaced supercells, with Born charges found by perturbation theory with r²SCAN.", "The strongest bonds set the cubic forces' share, which says little of a loosely held atom.", "The carriers' medians are weighted by the heat that each mode carries, and that of the free path needn't be the product of the other two. These medians follow whichever modes still carry the heat, so more scattering can raise them.", "Branches are counted from the lowest at each wavevector.", "The phonons' mesh has 810 wavevectors, and a listed mode's share of the heat is that of all its equivalent wavevectors together. The modes nearest Γ also stand for the longer waves that the mesh misses, so their shares, and those of the lowest frequencies, depend on the mesh. The four-phonon rates are sampled at random, so the lifetime and share of a mode that is scattered mostly that way can be far off.", "Tunnelling between branches is in the conductivity, and is left out of the shares of the heat and of the medians.", "Wavevectors q are in the reciprocal axes of the conventional cell.", "The values leave out spin–orbit coupling.", "The remaining notes are on the crystal's structure and ground state.", "The gap in r²SCAN+rVV10 is typically 20 to 30% too narrow, by our tests.", "With spin–orbit coupling a gap in r²SCAN+rVV10 is usually too narrow, so it needn't be nearer the real one than the gap without."], "structure": {"cell": {"a": 7.27, "c": 10.669}, "sites": [["Al", "8b", 0, 0.2213, 0], ["Te", "4a", 0, 0, 0.6017], ["Se", "8b", 0, 0.25, 0.2249]], "relaxed_in": "r²SCAN+rVV10", "starting_structure": "a calculated one, made by putting other elements into a structure from the Materials Project or the Crystallography Open Database and relaxing it with the learned potential PET-OMat"}, "values": {"conductivity_W_per_m_K": 1.8, "conductivity_by_axis_W_per_m_K": {"a": 1.7, "b": 1.7, "c": 1.9}, "isotopically_pure_conductivity_W_per_m_K": 1.8, "conductivity_in_100_nm_grains_W_per_m_K": 1.1, "conductivity_by_axis_within_one_100_nm_grain_W_per_m_K": {"a": 1.1, "b": 1.1, "c": 1.1}, "frequency_below_which_heat_is_carried_in_100_nm_grains_cm-1": {"50%": 37, "90%": 139}, "percent_of_heat_by_the_lowest_three_branches_in_100_nm_grains": 60, "lattice_thermal_diffusivity_mm2_per_s": 1.2, "isochoric_heat_capacity_MJ_per_m3_K": 1.43, "heat_carriers": {"median_free_path_nm": 80, "median_speed_km_per_s": 1.9, "median_lifetime_ps": 31, "percent_of_heat_capacity_that_carries_half_the_heat": 0.35}, "frequency_below_which_heat_is_carried_cm-1": {"50%": 25, "90%": 110}, "percent_of_heat_by_frequency_cm-1": {"0 to 20": 27, "20 to 40": 44, "40 to 60": 8, "60 to 80": 5, "80 to 100": 3, "100 to 120": 4, "120 to 140": 3, "140 to 160": 2, "over 160": 4}, "percent_of_heat_by_branch": {"1": 20, "2": 32, "3": 24, "4": 2, "5": 4, "6": 1, "7 to 30": 16}, "modes_that_carry_the_most_heat": [{"branch": 2, "at": "q = (1/9, 0, 1/5)", "equivalent_wavevectors": 8, "frequency_cm-1": 18, "speed_km_per_s": 2.2, "lifetime_ps": 97, "percent_of_heat": 6.9}, {"branch": 3, "at": "q = (1/9, 0, 0)", "equivalent_wavevectors": 4, "frequency_cm-1": 20, "speed_km_per_s": 3.7, "lifetime_ps": 67, "percent_of_heat": 6.7}, {"branch": 3, "at": "q = (0, 0, 1/5)", "equivalent_wavevectors": 2, "frequency_cm-1": 22, "speed_km_per_s": 3.3, "lifetime_ps": 100, "percent_of_heat": 5.3}, {"branch": 3, "at": "q = (1/9, 0, 1/5)", "equivalent_wavevectors": 8, "frequency_cm-1": 28, "speed_km_per_s": 3.0, "lifetime_ps": 32, "percent_of_heat": 4.1}, {"branch": 2, "at": "q = (1/9, 0, 0)", "equivalent_wavevectors": 4, "frequency_cm-1": 12, "speed_km_per_s": 2.3, "lifetime_ps": 110, "percent_of_heat": 4.1}, {"branch": 1, "at": "q = (1/9, 1/9, 1/5)", "equivalent_wavevectors": 8, "frequency_cm-1": 20, "speed_km_per_s": 2.0, "lifetime_ps": 61, "percent_of_heat": 3.2}, {"branch": 2, "at": "q = (1/9, 1/9, 0)", "equivalent_wavevectors": 4, "frequency_cm-1": 18, "speed_km_per_s": 2.4, "lifetime_ps": 86, "percent_of_heat": 3.0}, {"branch": 2, "at": "q = (1/9, 1/9, 1/5)", "equivalent_wavevectors": 8, "frequency_cm-1": 22, "speed_km_per_s": 2.1, "lifetime_ps": 52, "percent_of_heat": 2.9}], "heat_capacity_weighted_anharmonic_linewidth_percent_of_frequency": 2.6, "cubic_forces_at_classical_thermal_displacements_percent_of_harmonic": 25, "four_phonon_percent_of_heat_carrying_phonons_scattering": 18, "tunnelling_percent_of_conductivity": 6}, "ground_state": {"method": "r²SCAN+rVV10", "program": "dft", "energy_above_hull_meV_per_atom": 0, "magnetic_order": "none"}, "notes_on_the_results": {"notes": ["The conductivity would be 23% higher without four-phonon scattering, and unchanged in the relaxation-time approximation.", "Our own correction for the longest sound waves, which phono3py's mesh samples poorly, gives 17% of the conductivity.", "The grains' walls are taken to scatter every phonon. The conductivity in grains includes 0.12 W/(m K) of tunnelling, which was calculated again with the walls' scattering added to the modes' widths. The values by axis within one grain include tunnelling.", "Tunnelling isn't calculated again for the mean values without four-phonon scattering and with one isotope of each element, but is held at 0.12 W/(m K).", "By the fitted force constants, the lowest optical mode at Γ is 51 cm⁻¹, moving the atoms mostly perpendicular to c, with 84% of its kinetic energy on Te and 13% on Se; and the lowest mode of the waves that double the cell, at q = (1/2, 0, 1/2), is 33 cm⁻¹, moving the atoms mostly perpendicular to c, with 54% of its kinetic energy on Te, 35% on Se and 11% on Al. Under 40 cm⁻¹ the fit can be off by tens of cm⁻¹, and can hide a weak instability. A mode can be low because its atoms are heavy, so these shares needn't show which atom is held most loosely.", "A separate calculation of its harmonic spectrum, by frozen waves, found no imaginary mode at its own wavevectors."]}, "run_times": {"this_property": ["Drawing of randomly displaced supercells: 1 s on 4 vCPUs (AMD EPYC).", "r²SCAN+rVV10 single point, 132 runs: from 6 s (30 atoms, 12 k-points) to 23 s (50 atoms, 9 k-points) on 16 vCPUs (AMD EPYC), summing to 27 min.", "r²SCAN DFPT permittivity and Born charges with their ground state (10 atoms, 75 k-points, further k-points of its own for the field's response): 16 s on 16 vCPUs (AMD EPYC).", "phono3py and FourPhonon, phonon Boltzmann transport with three-phonon scattering and randomly sampled four-phonon processes, after a fit of force constants to given forces (10 atoms, 810 three-phonon q-points): 4.6 min on 16 vCPUs (AMD EPYC).", "Together these used 8.5 vCPU-hours."]}}